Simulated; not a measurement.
{"formula": "KAuS", "space_group": "Cmcm", "property": "lattice thermal conductivity", "of": {"temperature_K": 300}, "method": {"name": "the phonons' Boltzmann equation with three-phonon, four-phonon and isotope scattering, and wave-like tunnelling between branches, on forces from r²SCAN+rVV10", "program": "The DFT code, phono3py 4.13 and FourPhonon 1.3, with our own scripts for the force constants", "known_error": "In our test of r²SCAN near 300 K on 7 crystals with such strongly damped phonons, it was typically a factor of 1.4 from the measured value, and mostly too low."}, "notes": ["The conductivity is a mean over directions, for the perfect lattice as it is at 0 K, whether or not that survives to this temperature.", "The force constants were fitted to the forces in 156 randomly displaced supercells, with Born charges found by perturbation theory with r²SCAN.", "The strongest bonds set the cubic forces' share, which says little of a loosely held atom.", "The carriers' medians are weighted by the heat that each mode carries, and that of the free path needn't be the product of the other two. These medians follow whichever modes still carry the heat, so more scattering can raise them.", "The carriers' speed along a direction is only its part that way, and the figures that name no direction are of the mean.", "Branches are counted from the lowest at each wavevector.", "The phonons' mesh has 2,178 wavevectors, and a listed mode's share of the heat is that of all its equivalent wavevectors together. The modes nearest Γ also stand for the longer waves that the mesh misses, so their shares, and those of the lowest frequencies, depend on the mesh. The four-phonon rates are sampled at random, so the lifetime and share of a mode that is scattered mostly that way can be far off.", "Tunnelling between branches is in the conductivity, and is left out of the shares of the heat and of the medians.", "Wavevectors q are in the reciprocal axes of the conventional cell.", "The values leave out spin–orbit coupling.", "The remaining notes are on the crystal's structure and ground state.", "The gap in r²SCAN+rVV10 is typically 20 to 30% too narrow, by our tests.", "With spin–orbit coupling a gap in r²SCAN+rVV10 is usually too narrow, so it needn't be nearer the real one than the gap without."], "caution": "Some of these results are doubtful; see the notes after them.", "values": {"conductivity_W_per_m_K": 1.5, "conductivity_by_axis_W_per_m_K": {"a": 2.1, "b": 1.0, "c": 1.2}, "isotopically_pure_conductivity_W_per_m_K": 1.5, "conductivity_in_100_nm_grains_W_per_m_K": 1.2, "conductivity_by_axis_within_one_100_nm_grain_W_per_m_K": {"a": 1.9, "b": 0.78, "c": 1.1}, "frequency_below_which_heat_is_carried_in_100_nm_grains_cm-1": {"50%": 37, "90%": 109}, "percent_of_heat_by_the_lowest_three_branches_in_100_nm_grains": 60, "lattice_thermal_diffusivity_mm2_per_s": 0.98, "isochoric_heat_capacity_MJ_per_m3_K": 1.49, "heat_carriers": {"median_free_path_nm": 8.7, "median_speed_km_per_s": 1.5, "median_lifetime_ps": 5.7, "percent_of_heat_capacity_that_carries_half_the_heat": 3.9}, "heat_carriers_along_the_best_direction": {"median_speed_km_per_s": 1.5, "median_lifetime_ps": 5.0, "percent_of_heat_capacity_that_carries_half_the_heat": 2.7}, "heat_carriers_along_the_worst_direction": {"median_speed_km_per_s": 1.2, "median_lifetime_ps": 12, "percent_of_heat_capacity_that_carries_half_the_heat": 0.44}, "frequency_below_which_heat_is_carried_cm-1": {"50%": 32, "90%": 105}, "percent_of_heat_by_frequency_cm-1": {"0 to 20": 26, "20 to 40": 36, "40 to 60": 9, "60 to 80": 10, "80 to 100": 6, "100 to 120": 6, "120 to 140": 1, "over 140": 5}, "percent_of_heat_by_branch": {"1": 27, "2": 23, "3": 17, "4": 4, "5": 2, "6": 7, "7 to 18": 21}, "modes_that_carry_the_most_heat": [{"branch": 1, "at": "q = (0, 1/9, 0)", "equivalent_wavevectors": 2, "frequency_cm-1": 5, "speed_km_per_s": 0.97, "lifetime_ps": 550, "percent_of_heat": 1.8}, {"branch": 1, "at": "q = (1/11, 0, 0)", "equivalent_wavevectors": 2, "frequency_cm-1": 4, "speed_km_per_s": 0.88, "lifetime_ps": 420, "percent_of_heat": 1.2}, {"branch": 3, "at": "q = (1/11, 1/9, 1/11)", "equivalent_wavevectors": 8, "frequency_cm-1": 21, "speed_km_per_s": 2.5, "lifetime_ps": 16, "percent_of_heat": 1.1}, {"branch": 1, "at": "q = (1/11, 0, 1/11)", "equivalent_wavevectors": 4, "frequency_cm-1": 9, "speed_km_per_s": 1.5, "lifetime_ps": 74, "percent_of_heat": 1.0}, {"branch": 3, "at": "q = (1/11, 1/9, 0)", "equivalent_wavevectors": 4, "frequency_cm-1": 17, "speed_km_per_s": 2.4, "lifetime_ps": 31, "percent_of_heat": 1.0}, {"branch": 1, "at": "q = (0, 0, 1/11)", "equivalent_wavevectors": 2, "frequency_cm-1": 5, "speed_km_per_s": 1.1, "lifetime_ps": 230, "percent_of_heat": 1.0}, {"branch": 1, "at": "q = (0, 1/9, 1/11)", "equivalent_wavevectors": 4, "frequency_cm-1": 7, "speed_km_per_s": 1.0, "lifetime_ps": 160, "percent_of_heat": 1.0}, {"branch": 2, "at": "q = (0, 1/9, 0)", "equivalent_wavevectors": 2, "frequency_cm-1": 8, "speed_km_per_s": 1.7, "lifetime_ps": 100, "percent_of_heat": 1.0}], "heat_capacity_weighted_anharmonic_linewidth_percent_of_frequency": 4.2, "cubic_forces_at_classical_thermal_displacements_percent_of_harmonic": 24, "four_phonon_percent_of_heat_carrying_phonons_scattering": 19, "tunnelling_percent_of_conductivity": 6}, "structure": {"cell": {"a": 6.237, "b": 7.841, "c": 6.446}, "sites": [["K", "4c", 0, 0.3723, 0.25], ["Au", "4a", 0, 0, 0], ["S", "4c", 0, 0.7872, 0.25]], "relaxed_in": "r²SCAN+rVV10", "starting_structure": "a measured one from the Crystallography Open Database"}, "ground_state": {"method": "r²SCAN+rVV10", "program": "dft", "energy_above_hull_meV_per_atom": 0, "magnetic_order": "none"}, "notes_on_the_results": {"notes": ["The conductivity would be 29% higher without four-phonon scattering, and 7% lower in the relaxation-time approximation.", "Our own correction for the longest sound waves, which phono3py's mesh samples poorly, gives 6% of the conductivity.", "The grains' walls are taken to scatter every phonon. The conductivity in grains includes 0.09 W/(m K) of tunnelling, which was calculated again with the walls' scattering added to the modes' widths. The values by axis within one grain include tunnelling.", "Tunnelling isn't calculated again for the mean values without four-phonon scattering and with one isotope of each element, but is held at 0.09 W/(m K).", "By the fitted force constants, the lowest optical mode at Γ is 52 cm⁻¹, moving the atoms mostly along a, with 50% of its kinetic energy on K and 50% on S; and the lowest mode of the waves that double the cell, at q = (1, 0, 1/2), is 26 cm⁻¹, moving the atoms mostly along a, with 68% of its kinetic energy on Au, 17% on K and 16% on S. Under 40 cm⁻¹ the fit can be off by tens of cm⁻¹, and can hide a weak instability. A mode can be low because its atoms are heavy, so these shares needn't show which atom is held most loosely.", "At 300 K its phonons are strongly damped. Heat then also shifts their frequencies, which is left out, and can change the value by a third or more.", "A separate calculation of its harmonic spectrum, by frozen waves, found no imaginary mode at its own wavevectors.", "The remaining notes are on the crystal's structure and ground state.", "Only estimates put some other structures of this formula higher, so one may still be lower. They rest partly on a stored DFT result in the DFT code's r²SCAN, shifted by a fit to the scale of the DFT code's r²SCAN+rVV10, and partly on a structure that a learned potential relaxed, and DFT didn't."]}, "run_times": {"this_property": ["Drawing of randomly displaced supercells: 1 s on 4 vCPUs (Intel Xeon).", "r²SCAN+rVV10 single point, 82 runs: from 7 s (30 atoms, 2×2×2 k-mesh) to 16 s (30 atoms, 18 k-points) on 16 vCPUs (AMD EPYC), summing to 14 min.", "r²SCAN+rVV10 single point, 78 runs: from 11 s (18 atoms, 18 k-points) to 27 s (24 atoms, 12 k-points) on 4 vCPUs (AMD EPYC), summing to 25 min.", "r²SCAN DFPT permittivity and Born charges with their ground state (6 atoms, 108 k-points, further k-points of its own for the field's response): 11 s on 16 vCPUs (AMD EPYC).", "phono3py and FourPhonon, phonon Boltzmann transport with three-phonon scattering and randomly sampled four-phonon processes, after a fit of force constants to given forces (6 atoms, 2,178 three-phonon q-points): 5.2 min on 16 vCPUs (AMD EPYC).", "Together these used 6.8 vCPU-hours."]}}